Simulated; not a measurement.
{"formula": "CuCd(SeO3)2", "space_group": "P2_1/c", "property": "relaxed structure and ground state", "method": {"name": "rev-vdW-DF2", "program": "VASP 6.6.1", "in_general": "The crystal is relaxed with density functional theory in VASP, a plane-wave PAW code, using rev-vdW-DF2, a nonlocal van der Waals functional, with spin. DFT starts from a learned potential's guess (PET-MAD or PET-OMat) where that lies near the starting structure, and from the starting structure too where the guess goes far. A few collinear magnetic orders are tried wherever a moment survives, and the relaxation keeps the starting symmetry unless such an order lowers it. All this is at 0 K, for perfectly ordered crystals, without zero-point energy, spin–orbit coupling or a Hubbard U. VASP gives the energies, forces and stresses, and our own optimiser moves the atoms and the cell, with the stress corrected for the finite cutoff."}, "values": {"volume_Å3_per_atom": 14.31, "density_g_per_cm3": 4.99, "formation_energy_eV_per_atom": -0.909, "band_gap_eV": 0.86, "least_direct_gap_eV": 0.86, "magnetic_order": "antiferromagnetic", "net_spin_moment_μB_per_formula_unit": 0.0, "largest_atomic_spin_moment_μB": 0.59}, "structure": {"cell": {"a": 7.585, "b": 10.476, "c": 7.219, "beta": 93.77}, "sites": [["Cu", "4e", 0.1857, 0.0847, 0.4814], ["Cd", "4e", 0.2367, 0.0537, 0.0211], ["Se", "4e", 0.0696, 0.7246, 0.7449], ["Se", "4e", 0.4443, 0.608, 0.1937], ["O", "4e", 0.0445, 0.6233, 0.9313], ["O", "4e", 0.0492, 0.6154, 0.5638], ["O", "4e", 0.1425, 0.2081, 0.276], ["O", "4e", 0.2834, 0.011, 0.7173], ["O", "4e", 0.3685, 0.0112, 0.3346], ["O", "4e", 0.4877, 0.6424, 0.4237]], "relaxed_in": "rev-vdW-DF2", "starting_structure": "a measured one from the Crystallography Open Database", "before_relaxation": {"space_group": "P2_1/c", "cell": {"a": 7.515, "b": 10.394, "c": 7.257, "beta": 94.4}, "sites": [["Cu", "4e", 0.1835, 0.0819, 0.4769], ["Cd", "4e", 0.2396, 0.0497, 0.0134], ["Se", "4e", 0.0676, 0.7201, 0.7462], ["Se", "4e", 0.4468, 0.6071, 0.1975], ["O", "4e", 0.0433, 0.6198, 0.9278], ["O", "4e", 0.0477, 0.6139, 0.5687], ["O", "4e", 0.139, 0.2109, 0.2787], ["O", "4e", 0.2882, 0.011, 0.7123], ["O", "4e", 0.3685, 0.0144, 0.3305], ["O", "4e", 0.4866, 0.6382, 0.424]]}}, "measured": ["Measured at an unlisted temperature: a = 7.515 Å, b = 10.394 Å, c = 7.257 Å and β = 94.40° (Cao et al., Dalton Transactions, 2015; COD 7035127). The relaxed volume is 1.3% larger. In the measured cell, the relaxed fractional coordinates put every atom within 0.08 Å of its measured place."], "notes_on_the_results": {"notes": ["Relaxed CuCd(SeO₃)₂: space group P2_1/c, 40 atoms in the primitive cell, 14.31 Å³ per atom, 4.99 g/cm³", "Neighbours: Cu has 5 O (4 at 1.94 to 1.98 and 1 at 2.44 Å). Cd has 7 O (6 at 2.29 to 2.59 and 1 at 2.92 Å) [1 more O at 3.11 Å]. Se1 and Se2 have 3 O at 1.71 to 1.77 Å [SeO₃ trigonal pyramid]. O1 has 1 Se at 1.73 Å and 2 Cu at 1.94 and 2.44 Å. O2 has 1 Se at 1.74 Å and 2 Cd at 2.30 and 2.31 Å. O3 and O5 have 1 Se at 1.75 to 1.77 Å, 1 Cu at 1.96 to 1.98 Å (Se–O–Cu 116°) and 1 Cd at 2.45 to 2.59 Å. O4 has 1 Se at 1.76 Å, 1 Cu at 1.97 Å (Se–O–Cu 115°) and 1 Cd at 2.29 Å. O6 has 1 Se at 1.71 Å and 2 Cd at 2.30 and 2.92 Å. The shortest Cd–Se distance is 3.12 Å, Cu–Cu 3.36 Å, Cu–Cd 3.39 Å and Cd–Cd 3.76 Å.", "Formation energy: −0.909 eV per atom, from fcc Cu (space group Fm-3m), hcp Cd (space group P6_3/mmc), trigonal Se (space group P3_121) and O₂ molecules.", "Magnetism: undecided, since the lowest states are too close to rank with confidence. One has a net moment of 1.0 μB per formula unit, and the results here are for another, which is antiferromagnetic, with no net moment. Spins are opposed in all of the Cu–Cu pairs at 3.36 Å. The spins form alternating (100) layers, 2.8 to 4.8 Å apart. The moments within atomic spheres, whose radii are about 0.4 of each atom's shortest bond and so grow with it, are Cu ±0.59, O1 ±0.09, O3 ±0.09, O4 ±0.06, O5 ±0.08 μB.", "No state is clearly lower than this one, of those found from 13 collinear starts. On the structure relaxed from parallel spins, rougher runs with fewer k-points give the states these energies in meV per Cu, by the share of Cu–Cu pairs that are opposed: none at 3.36 Å, none at 5.00 Å and all at 5.08 Å, −2.4; none at 3.36 Å, half at 5.00 Å and all at 5.08 Å, −1.6; all at 3.36 Å, half at 5.00 Å and all at 5.08 Å, −1.4; this order (all at 3.36 Å, none at 5.00 Å and all at 5.08 Å), −0.7; parallel, 0. With the full k-points, and relaxed only where that promised a gain, this state lies 0.7 meV per Cu below parallel spins. Relaxing this order promised next to no gain, so its structure is the one to which the parallel start relaxed. The gap depends on the order: in rev-vdW-DF2 and on the same k-points, the other state, with a net moment of 1.0 μB per formula unit, has a gap that is 0.09 eV narrower. The list leaves out further states, from −0.2 up.", "Band gap (rev-vdW-DF2): 0.86 eV, direct, at the zone-boundary point k = (0.5, 0.5, 0). Here k is in the reciprocal axes of the conventional cell."]}, "run_times": {"this_calculation": ["The learned potential PET-MAD, first guess at the structure, which DFT may not use (40 atoms): 17 s on 4 vCPUs (AMD EPYC).", "VASP, rev-vdW-DF2 single point, 22 runs: from 2.5 min (40 atoms, 16 k-points, light settings) to 37 min (80 atoms, 16 k-points, spin-polarised) on 32 vCPUs, summing to 4.8 h.", "The learned potential PET-OMat, finite-difference Hessian to precondition DFT's relaxation (40 atoms): 15 s on 4 vCPUs (Intel Xeon).", "VASP, rev-vdW-DF2 relaxation (40 atoms, 24 k-points, spin-polarised, 5 steps): 42 min on 32 vCPUs (AMD EPYC).", "VASP, rev-vdW-DF2 single point with band energies (40 atoms, 32 k-points, bands at 136 k-points, spin-polarised): 43 min on 32 vCPUs (AMD EPYC).", "Together these used 200 vCPU-hours."]}}